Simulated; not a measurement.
{"formula": "CsAgTeF6", "space_group": "P1", "property": "band gap", "method": {"name": "HSE06, without phonons or spin–orbit coupling, but for the values that name the coupling", "program": "dft"}, "notes": ["The change that spin–orbit coupling makes to the gap is from HSE06 made self-consistent with it.", "Coordinates of k are in the reciprocal axes of the conventional cell."], "caution": "The crystal's structure or ground state is in some doubt; see the notes after the results.", "values": {"band_gap_eV": 5.12, "gap_type": "indirect", "valence_top_at": "zone-boundary point k = (0.5, −0.5, 0)", "conduction_bottom_at": "zone-boundary point k = (0, 0, 0.5)", "least_direct_gap_eV": 5.19, "least_direct_gap_at": "zone-boundary point k = (0, 0, 0.5)", "band_gap_with_spin_orbit_eV": 5.04, "least_direct_gap_with_spin_orbit_eV": 5.11}, "structure": {"cell": {"a": 4.668, "b": 6.306, "c": 6.503, "alpha": 113.01, "beta": 91.71, "gamma": 89.64}, "sites": [["Cs", "1a", 0, 0, 0], ["Ag", "1a", 0.5862, 0.3156, 0.6798], ["Te", "1a", 0.5813, 0.6648, 0.3588], ["F", "1a", 0.4705, 0.3302, 0.2806], ["F", "1a", 0.4825, 0.6585, 0.0487], ["F", "1a", 0.4653, 1.0056, 0.7197], ["F", "1a", 0.9037, 0.51, 0.1929], ["F", "1a", 0.8054, 0.6008, 0.5979], ["F", "1a", 0.8487, 0.9233, 0.4086]], "relaxed_in": "r²SCAN", "starting_structure": "a calculated one from the Alexandria database"}, "ground_state": {"method": "r²SCAN", "program": "dft", "energy_above_hull_meV_per_atom": 82, "band_gap_eV": 3.77, "band_gap_with_spin_orbit_eV": 3.69, "magnetic_order": "none"}, "notes_on_the_results": {"notes": ["The remaining notes are on the crystal's structure and ground state.", "The crystal's relaxation moved far from the starting structure."], "on_the_method": {"known_error": "In our tests on ten ionic halides to which it gave 4 to 6 eV, HSE06 was 1.1 to 2.6 eV narrower than the measured band gap."}}, "run_times": {"this_property": ["HSE06 single point with band energies, 2 runs (9 atoms): 15 s (24 k-points, bands at 2 k-points) and 19 s (36 k-points, bands at 8 k-points) on 16 vCPUs (Intel Xeon).", "HSE06+SOC single point with band energies (9 atoms, 24 k-points, bands at 2 k-points): 2.5 min on 16 vCPUs (Intel Xeon).", "Together these used 49 vCPU-minutes."]}}